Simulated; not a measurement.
{"formula": "GaAl2Sb3", "space_group": "Cc", "property": "point defect", "of": {"defect": "Sb on Al's site", "site": ["Al", "4a", 0.0005, 0.4165, 1.0003]}, "method": {"name": "HSE06 supercell at one k-point, with the atoms held where r²SCAN+rVV10 left them after a search in PBEsol, and corrected for its size", "program": "VASP 6.6.1, with our DFT code for the band gap and the permittivities, and pydefect 0.10.1 for the correction", "known_error": "This sort of defect wasn't checked systematically, but donors' levels deeper than 0.1 eV were 0.3 eV from measured ones on average, and anion vacancies' 0.5 eV."}, "notes": ["Charges from +2 to −4 were calculated, in a supercell of 48 atoms whose images lie 11.5 Å apart. There, at one mean-value k-point, away from Γ, VASP relaxed 26 defect structures with PBEsol, and then, with r²SCAN+rVV10, the best at each charge that the defect held. A relaxation stops, often at its first step in the second functional, once it is predicted to gain under 4 meV more in the first or 8 meV in the second, and that gain is counted. One that runs out of steps may have up to 50 meV left. The size correction (after Kumagai and Oba) uses a static permittivity of 12.7 to 12.8 by axis. Of two sites it is on the one that is lowest at a charge of +2, by 0.01 eV in PBEsol. Its other charges were started only there, and on another site its levels may differ.", "Only the nearest neighbours are listed, so longer bonds may be left out.", "The remaining notes are on the crystal's structure and ground state.", "The gap in r²SCAN+rVV10 is typically 20 to 30% too narrow, by our tests.", "With spin–orbit coupling a gap in r²SCAN+rVV10 is usually too narrow, so it needn't be nearer the real one than the gap without."], "caution": "Some of these results are doubtful; see the notes after them.", "structure": {"cell": {"a": 7.518, "b": 13.024, "c": 7.519, "beta": 109.38}, "sites": [["Ga", "4a", 0, 0.0828, 0], ["Al", "4a", -0.0003, 0.2496, 0.5], ["Al", "4a", 0.0005, 0.4165, 1.0003], ["Sb", "4a", 0.1244, 0.0826, 0.3736], ["Sb", "4a", 0.1244, 0.2489, 0.8752], ["Sb", "4a", 0.1266, 0.4166, 0.3756]], "relaxed_in": "r²SCAN+rVV10", "starting_structure": "a calculated one from the Alexandria database"}, "values": {"host_band_gap_eV": 1.58, "stable_charges": [2, 1, 0, -1, -2], "transition_levels": [{"charges": "+2/+1", "above_valence_band_eV": 0.58, "below_conduction_band_eV": 1.01}, {"charges": "+1/0", "above_valence_band_eV": 0.92, "below_conduction_band_eV": 0.67}, {"charges": "0/-1", "above_valence_band_eV": 1.56, "below_conduction_band_eV": 0.02}, {"charges": "-1/-2", "above_valence_band_eV": 1.58, "below_conduction_band_eV": 0.0}]}, "ground_state": {"method": "r²SCAN+rVV10", "program": "our DFT code", "energy_above_hull_meV_per_atom": 3, "magnetic_order": "none"}, "notes_on_the_results": {"notes": ["VASP then ran HSE06 on six of the defect's structures and on the perfect cell, with the atoms held. Those are the states that were stable in r²SCAN or might become so, and the hybrid hasn't tested any other charge. The valence-band top is the perfect cell's highest level, moved by r²SCAN's step from its k-point to the true top, and the gap of 1.6 eV is HSE06's by our DFT code. These values leave out spin–orbit coupling, which narrows the ground state's gap by 0.21 eV.", "As the Fermi level rises through the gap, the defect's charge goes from +2 to +1, then 0, then −1, then −2. (+2/+1) lies 0.58 eV above the valence-band top and 1.01 eV below the conduction-band bottom. (+1/0) lies 0.92 eV above the valence-band top and 0.67 eV below the conduction-band bottom. (0/−1) lies 1.56 eV above the valence-band top and 0.02 eV below the conduction-band bottom. (−1/−2) lies 1.58 eV above the valence-band top and 0.00 eV below the conduction-band bottom.", "Counting from the valence-band top, the study from r²SCAN+rVV10's energies, in the same gap, has (+2/+1) at 0.48 eV; (+1/0) at 0.83 eV; (0/−1) at 1.43 eV; (−1/−2) at 1.46 eV.", "At a charge of +2, it has 4 Sb at 2.85 Å, where Al had 4 Sb at 2.66 Å. At a charge of +1, with one unpaired electron and 82% of the atoms' spin on five Sb, it has 4 Sb at 2.89 Å, where Al had 4 Sb at 2.66 Å. At a charge of 0, it has 4 Sb at 2.92 to 2.97 Å, where Al had 4 Sb at 2.66 Å. At a charge of −1, with one unpaired electron and 40% of the atoms' spin on one Sb, it has 4 Sb at 2.87 to 3.49 Å and 2 Al at 3.38 to 3.44 Å, where Al had 4 Sb at 2.66 Å, and lies 1.2 Å off the site. At a charge of −2, it has 1 Al at 2.89 Å and 4 Sb at 2.93 to 3.37 Å, where Al had 4 Sb at 2.66 Å, and lies 1.1 Å off the site, and one Sb atom has moved 1.2 Å away from the defect's site.", "That near the conduction-band bottom, and at so high a charge, (−1/−2) may not lie in the gap at all, given the error of the correction for the cell's size.", "The charge −1 is stable by only 0.01 eV, which is within this method's error, so it may not be stable at all."]}, "run_times": {"this_property": ["Our DFT code, r²SCAN single point, 2 runs (12 atoms): 10 s (3×3×3 k-mesh) and 43 s (5×5×5 k-mesh) on 4 vCPUs.", "Our DFT code, r²SCAN single point with band energies (12 atoms, 3×3×3 k-mesh, bands at 76 k-points): 12 s on 16 vCPUs (Intel Xeon).", "Our DFT code, r²SCAN single point with band energies, 4 runs (12 atoms): from 11 s (3×3×3 k-mesh, bands at 9 k-points) to 20 s (4×4×4 k-mesh, bands at 4 k-points) on 4 vCPUs (AMD EPYC), summing to 67 s.", "Our DFT code, HSE06 single point with band energies (12 atoms, 36 k-points, bands at 2 k-points): 2.2 min on 16 vCPUs (AMD EPYC).", "Our DFT code, r²SCAN DFPT Γ-point phonons, permittivity and Born charges with their ground state (12 atoms, 4×4×4 k-mesh, 6×6×6 k-mesh for the density and further k-points of its own for the field's response): 4.3 min on 16 vCPUs (AMD EPYC).", "pydefect, finite-size charge corrections, 32 runs: 2 to 3 s each on 4 vCPUs, summing to 76 s.", "Its runs, timed or not, include those on the perfect crystal, and the semilocal search for the defect's structures."]}}